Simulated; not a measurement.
{"formula": "HgZr2Br4", "space_group": "C2/m", "property": "relaxed structure and formation energy", "method": {"name": "r²SCAN+rVV10", "program": "our DFT code", "known_error": "On layered crystals in our tests, it missed measured formation enthalpies by 0.08 eV per atom and volumes by 1.9% on average. Its competing phases and elements may have used any of our builds. Put on one zero, their energies agreed within 0.13 meV per atom in nine of ten, but about one magnetic run in fifty ended in another state."}, "notes": ["A learned potential took the relaxation's first steps, and DFT finished it. No distortion of lower symmetry was looked for, except any that an order of spins or orbitals brings, so the crystal may be unstable against one.", "The values with spin–orbit coupling rest on a further run, with no atom moved. All the others leave it out. In our tests on six compounds, our DFT code and VASP differed by 0.01 eV per atom on average in the coupling's effect on the formation energy.", "The hull is built from a list of measured and predicted phases of these elements, in the same method. Most of those were relaxed by a learned potential and then loosely by DFT, which in a few left the potential's cell as it was.", "In our tests the cohesive energies of 22 transition metals missed by 0.4 eV per atom on average, and a compound carries its elements' errors in proportion.", "A label such as Br1 counts that element's sites, in the structure's order.", "Our list of phases has no other structure of this formula, so none was compared."], "caution": "Some of these results are doubtful; see the notes after them.", "values": {"formation_energy_eV_per_atom": -1.218, "energy_above_hull_meV_per_atom": 81, "cohesive_energy_eV_per_atom": 3.88, "band_gap_eV": 0.59, "gap_is_direct": false, "least_direct_gap_eV": 0.62, "density_g_per_cm3": 5.55, "volume_Å3_per_atom": 30.03, "magnetic_order": "none", "formation_energy_with_spin_orbit_eV_per_atom": -1.203, "band_gap_with_spin_orbit_eV": 0.59, "least_direct_gap_with_spin_orbit_eV": 0.62, "dimensions_of_bonding": 2, "is_polar": false, "nearest_neighbours_Å": {"Zr–Br": 2.75, "Hg–Hg": 3.46}, "neighbours": {"Hg": "2 Hg at 3.46 Å (180° apart)", "Zr": "6 Br at 2.75 to 2.87 Å and 4 Zr (2 at 3.05 and 2 at 3.46 Å) [ZrBr₆ octahedron, angles 77 to 113°]", "Br1": "3 Zr (1 at 2.75 and 2 at 2.76 Å)", "Br2": "3 Zr (2 at 2.78 and 1 at 2.87 Å)"}, "lowest_mixture_of_other_formulas": [{"formula": "ZrBr2", "space_group": "R3m", "share_of_atoms": 0.857, "formation_energy_eV_per_atom": -1.515, "structure_is_from": "our own calculations"}, {"formula": "Hg", "share_of_atoms": 0.143}], "energy_above_that_mixture_meV_per_atom": 81}, "structure": {"cell": {"a": 18.86, "b": 3.464, "c": 6.436, "beta": 90.46}, "sites": [["Hg", "2a", 0, 0, 0], ["Zr", "4i", 0.253, 0, 0.3052], ["Br", "4i", 0.1407, 0, 0.5741], ["Br", "4i", 0.3319, 0, 0.9259]], "relaxed_in": "r²SCAN+rVV10", "before_relaxation": {"source": "a calculated one from the Alexandria database", "space_group": "C2/m", "cell": {"a": 21.762, "b": 3.501, "c": 6.509, "beta": 101.95}, "sites": [["Hg", "2a", 0, 0, 0], ["Zr", "4i", 0.2523, 0, 0.3061], ["Br", "4i", 0.1535, 0, 0.5121], ["Br", "4i", 0.3235, 0, 0.9748]]}}, "notes_on_the_results": {"notes": ["With a gap as narrow as this crystal's, r²SCAN+rVV10 can put the wrong valley lowest, as it does in Ge.", "The crystal's relaxation moved far from the starting structure.", "Through its 6 Br, Zr shares edges with 6 Zr. That count leaves out Hg.", "The strongest bonds, judged by their lengths, form layers and chains, and the shortest contact between those is Hg–Br at 3.64 Å.", "The formation energy is relative to solid Hg, ω-Zr (lower in r²SCAN+rVV10 than its usual form) and solid Br₂.", "No lower state came from starting with parallel or opposed spins.", "The band gap is indirect, from a point near k = (0, 0.19, 0) to a point near k = (0.99, 0.17, −0.5). The least direct gap lies at a point near k = (0.02, 0.18, −0.01). Here k is in the reciprocal axes of the conventional cell.", "At its size, the gap in r²SCAN+rVV10 is typically 20 to 40% too narrow, by our tests, and can be under half the real one."]}, "run_times": {"relaxation_and_ground_state": ["The learned potential PET-MAD, first guess at the structure, which DFT may not use (7 atoms): 19 s on 4 vCPUs (AMD EPYC).", "Our DFT code, r²SCAN+rVV10 single point, 4 runs (7 atoms): from 5 s (60 k-points, light settings) to 10 s (40 k-points, spin-polarised) on 4 vCPUs (AMD EPYC), summing to 27 s.", "Our DFT code, r²SCAN+rVV10 single point (7 atoms, 288 k-points): 10 s on 16 vCPUs (Intel Xeon).", "Our DFT code, r²SCAN+rVV10 relaxation, 3 runs (7 atoms): from 7 s (225 k-points, 4 steps) to 11 s (100 k-points, 12 steps) on 16 vCPUs, summing to 27 s.", "Our DFT code, r²SCAN+rVV10 single point with band energies (7 atoms, 135 k-points, bands at 227 k-points): 4 s on 16 vCPUs (AMD EPYC).", "Our DFT code, r²SCAN+rVV10 single point with band energies, 2 runs (7 atoms, 135 k-points): 9 s (bands at 45 k-points) and 17 s (bands at 38 k-points) on 4 vCPUs (AMD EPYC).", "Our DFT code, r²SCAN+rVV10+SOC single point with band energies (7 atoms, 60 k-points, bands at 14 k-points): 4 s on 16 vCPUs (AMD EPYC).", "Together these used 17 vCPU-minutes."]}}